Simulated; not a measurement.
{"formula": "Tl2BeF4", "space_group": "Pnma", "property": "elastic stiffness", "method": {"name": "r²SCAN, from the stresses under strains of about 1% with the atoms relaxed, at 0 K", "program": "dft", "known_error": "In our tests of r²SCAN on semiconductors and insulators without moments, the bulk modulus was typically 6% from the measured one (167 crystals), and the shear modulus 4%, mostly too high (57)."}, "notes": ["The constants are the independent ones, in Voigt's notation, with x along a and y in the plane of a and b.", "The first three moduli are a polycrystal's, as Hill's means of Reuss's and Voigt's bounds, and they give the sound speeds and the Debye temperature. The hydrostatic bulk modulus is a single crystal's, in the limit of zero pressure. The minimum conductivity is Cahill's estimate of what vibrations alone would carry in the same solid fully disordered, at high temperature, and isn't the crystal's.", "An elastically stable crystal can still have unstable vibrations.", "The values leave out spin–orbit coupling.", "The remaining notes are on the crystal's structure and ground state.", "Without spin–orbit coupling, the gap in r²SCAN of a halide of Tl or Pb is typically about 10% too narrow.", "With spin–orbit coupling a gap in r²SCAN is usually too narrow, so it needn't be nearer the real one than the gap without."], "values": {"bulk_modulus_GPa": 32.7, "shear_modulus_GPa": 9.2, "young_modulus_GPa": 25.3, "poisson_ratio": 0.37, "elastically_stable": true, "elastic_constants_GPa": {"C11": 50.5, "C12": 32.1, "C13": 30.9, "C22": 53.4, "C23": 24.7, "C33": 32.4, "C44": 9.3, "C55": 12.8, "C66": 11.1}, "density_g_per_cm3": 7.16, "hydrostatic_bulk_modulus_GPa": 30.8, "bulk_modulus_bounds_GPa": [30.8, 34.6], "shear_modulus_bounds_GPa": [8.6, 9.9], "universal_anisotropy_index": 0.88, "bulk_over_shear_modulus": 3.54, "young_moduli_along_x_y_z_GPa": [18.9, 31.1, 12.7], "linear_compressibilities_along_x_y_z_per_TPa": [-0.66, 7.04, 26.1], "longitudinal_sound_speed_km_per_s": 2.51, "transverse_sound_speed_km_per_s": 1.14, "mean_sound_speed_km_per_s": 1.28, "debye_temperature_K": 150, "minimum_lattice_thermal_conductivity_W_per_m_K": 0.41}, "structure": {"cell": {"a": 7.705, "b": 5.772, "c": 10.292}, "sites": [["Tl", "4c", 0.0154, 0.25, 0.1895], ["Tl", "4c", 0.3345, 0.25, 0.9085], ["Be", "4c", 0.2576, 0.25, 0.5794], ["F", "4c", 0.2009, 0.25, 0.4335], ["F", "4c", 0.4571, 0.25, 0.5927], ["F", "8d", 0.1789, 0.0295, 0.6429]], "relaxed_in": "r²SCAN", "starting_structure": "a measured one from the Crystallography Open Database"}, "ground_state": {"method": "r²SCAN", "program": "dft", "energy_above_hull_meV_per_atom": 0, "magnetic_order": "none"}, "run_times": {"this_property": ["r²SCAN relaxation in a fixed cell for the elastic constants, 7 runs (28 atoms, 54 k-points): from 10 s (1 step) to 28 s (5 steps) on 16 vCPUs (AMD EPYC), summing to 2.6 min."]}}